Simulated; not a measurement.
{"formula": "MoN", "space_group": "P-6m2", "property": "lattice thermal conductivity", "of": {"temperature_K": 600}, "method": {"name": "the phonons' Boltzmann equation with three-phonon, four-phonon and isotope scattering but none by electrons, and wave-like tunnelling between branches, on forces from r²SCAN", "program": "The DFT code, phono3py 4.13 and FourPhonon 1.3, with our own scripts for the force constants", "known_error": "In our test on six metals, against the lattice's part in published calculations that have the electrons' scattering, three came within 15% and three were about 2 to 4 times too high, and four carbides and nitrides that we checked for their high values were 4 to 9 times too high."}, "notes": ["The conductivity is a mean over directions, for the perfect lattice as it is at 0 K, whether or not that survives to this temperature.", "The force constants were fitted to the forces in 86 randomly displaced supercells, without the long-range forces of Born charges, which need a gap.", "In r²SCAN the crystal has no gap, or one of under 0.1 eV. Heat that electrons carry, which is most of a good metal's, is left out, and so is their scattering of phonons. In our test, InAs, InSb and black phosphorus, whose calculated gaps are under 0.1 eV, came within 13% of their measured conductivities. Cu, TiC and θ-TaN came within 15% of the lattice's part in published calculations that have that scattering, but W was 4 times as high. Al was about 2 to 3.5 times as high as published even without it. TiN, HfN, TaC and NbC, which were checked for their high values, were 4 to 9 times as high as published lattice parts.", "The strongest bonds set the cubic forces' share, which says little of a loosely held atom.", "The carriers' medians are weighted by the heat that each mode carries, and that of the free path needn't be the product of the other two. These medians follow whichever modes still carry the heat, so more scattering can raise them.", "Branches are counted from the lowest at each wavevector.", "The phonons' mesh has 9,261 wavevectors, and a listed mode's share of the heat is that of all its equivalent wavevectors together. The modes nearest Γ also stand for the longer waves that the mesh misses, so their shares, and those of the lowest frequencies, depend on the mesh.", "Tunnelling between branches is in the conductivity, and is left out of the shares of the heat and of the medians. Tunnelling isn't calculated again for any figure in grains, with one isotope or without four-phonon scattering.", "The grains' walls are taken to scatter every phonon.", "The heat capacity and the diffusivity too are the vibrations' alone.", "The supercells' electrons are smeared by 0.2 eV, which weakens any anomaly that comes from the Fermi surface.", "Wavevectors q are in the reciprocal axes of the conventional cell."], "caution": "Some of these results are doubtful; see the notes after them.", "structure": {"cell": {"a": 2.862, "c": 2.84}, "sites": [["Mo", "1a", 0, 0, 0], ["N", "1d", "1/3", "2/3", 0.5]], "relaxed_in": "r²SCAN", "starting_structure": "a calculated one from the Open Quantum Materials Database"}, "values": {"conductivity_W_per_m_K": 7.4, "conductivity_by_axis_W_per_m_K": {"a": 6.4, "b": 6.4, "c": 9.3}, "isotopically_pure_conductivity_W_per_m_K": 7.6, "conductivity_in_100_nm_grains_W_per_m_K": 6.0, "lattice_thermal_diffusivity_mm2_per_s": 1.9, "isochoric_heat_capacity_MJ_per_m3_K": 3.87, "heat_carriers": {"median_free_path_nm": 9.1, "median_speed_km_per_s": 4.2, "median_lifetime_ps": 2.2, "percent_of_heat_capacity_that_carries_half_the_heat": 2.1}, "frequency_below_which_heat_is_carried_cm-1": {"50%": 145, "90%": 245}, "percent_of_heat_by_frequency_cm-1": {"0 to 50": 7, "50 to 100": 22, "100 to 150": 24, "150 to 200": 27, "200 to 250": 11, "250 to 300": 3, "300 to 350": 1, "350 to 400": 1, "over 400": 4}, "percent_of_heat_by_branch": {"1": 19, "2": 35, "3": 38, "4": 4, "5": 2, "6": 1}, "modes_that_carry_the_most_heat": [{"branch": 3, "at": "q = (1/21, 0, 0)", "equivalent_wavevectors": 6, "frequency_cm-1": 52, "speed_km_per_s": 8.1, "lifetime_ps": 19, "percent_of_heat": 4.3}, {"branch": 3, "at": "q = (0, 0, 1/21)", "equivalent_wavevectors": 2, "frequency_cm-1": 51, "speed_km_per_s": 9.1, "lifetime_ps": 44, "percent_of_heat": 3.9}, {"branch": 2, "at": "q = (1/21, 0, 1/21)", "equivalent_wavevectors": 12, "frequency_cm-1": 42, "speed_km_per_s": 4.8, "lifetime_ps": 25, "percent_of_heat": 3.4}, {"branch": 3, "at": "q = (1/21, 0, 1/21)", "equivalent_wavevectors": 12, "frequency_cm-1": 67, "speed_km_per_s": 7.7, "lifetime_ps": 4.7, "percent_of_heat": 1.6}, {"branch": 2, "at": "q = (1/21, 0, 0)", "equivalent_wavevectors": 6, "frequency_cm-1": 31, "speed_km_per_s": 4.8, "lifetime_ps": 18, "percent_of_heat": 1.5}, {"branch": 3, "at": "q = (1/21, 0, 1/7)", "equivalent_wavevectors": 12, "frequency_cm-1": 151, "speed_km_per_s": 7.6, "lifetime_ps": 5.3, "percent_of_heat": 1.3}, {"branch": 3, "at": "q = (1/21, 1/21, 0)", "equivalent_wavevectors": 6, "frequency_cm-1": 89, "speed_km_per_s": 7.8, "lifetime_ps": 8.3, "percent_of_heat": 1.3}, {"branch": 3, "at": "q = (2/21, 1/21, 1/21)", "equivalent_wavevectors": 24, "frequency_cm-1": 137, "speed_km_per_s": 6.9, "lifetime_ps": 3.1, "percent_of_heat": 1.2}], "heat_capacity_weighted_anharmonic_linewidth_percent_of_frequency": 6.6, "cubic_forces_at_classical_thermal_displacements_percent_of_harmonic": 25, "four_phonon_percent_of_heat_carrying_phonons_scattering": 4, "tunnelling_percent_of_conductivity": 3}, "ground_state": {"method": "r²SCAN", "program": "dft", "energy_above_hull_meV_per_atom": 140, "magnetic_order": "none"}, "notes_on_the_results": {"notes": ["The conductivity would be 4% higher without four-phonon scattering, and 3% lower in the relaxation-time approximation.", "Our own correction for the longest sound waves, which phono3py's mesh samples poorly, gives 7% of the conductivity.", "At 600 K its phonons are strongly damped. Heat then also shifts their frequencies, which is left out, and can change the value by a third or more.", "A separate calculation of its harmonic spectrum, by frozen waves, found no imaginary mode at its own wavevectors.", "The remaining notes are on the crystal's structure and ground state.", "Another structure of this formula, a measured one (COD 1532798) in space group P6_3mc, lies 107 meV per atom below the crystal."]}, "run_times": {"this_property": ["Drawing of randomly displaced supercells: 1 s on 4 vCPUs (Intel Xeon).", "r²SCAN single point, 84 runs: from 7 s (18 atoms, 108 k-points) to 34 s (30 atoms, 180 k-points) on 16 vCPUs, summing to 19 min.", "r²SCAN single point, 6 runs: from 16 s (16 atoms, 90 k-points) to 22 s (18 atoms, 90 k-points) on 4 vCPUs (AMD EPYC), summing to 1.9 min.", "phono3py and FourPhonon, phonon Boltzmann transport with three-phonon scattering and randomly sampled four-phonon processes, after a fit of force constants to given forces (2 atoms, 9,261 three-phonon q-points): 6.1 min on 16 vCPUs (AMD EPYC).", "Together these used 6.7 vCPU-hours."]}}